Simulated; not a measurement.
{"formula": "ZnSe", "space_group": "P6_3mc", "property": "pair of antisites", "of": {"defect": "Se and Zn on each other's sites", "ends_as": "another defect, in which an exchanged atom lies far from the site that it was given", "charge": 0}, "method": {"name": "r²SCAN supercell, relaxed in a fixed cell", "program": "dft", "known_error": "It wasn't checked against measurement; in our tests larger cells changed it by up to 0.52 eV, and may change it by more where the two atoms aren't neighbours or leave their sites."}, "notes": ["Two nearby atoms of unlike elements, from among Se and Zn, were exchanged in a supercell of 72 atoms that repeats every 12.0 Å, and all atoms were relaxed in the fixed cell.", "Only the neutral defect was calculated, though in a crystal with a gap a charged one may cost less.", "The remaining notes are on the crystal's structure and ground state.", "The gap in r²SCAN is typically 20 to 30% too narrow, by our tests."], "caution": "Some of these results are doubtful; see the notes after them.", "structure": {"cell": {"a": 4, "c": 6.57}, "sites": [["Zn", "2b", "1/3", "2/3", 0], ["Se", "2b", "1/3", "2/3", 0.374]], "relaxed_in": "r²SCAN", "starting_structure": "a measured one from the Crystallography Open Database"}, "values": {"energy_to_exchange_two_nearby_atoms_eV": 5.65}, "ground_state": {"method": "r²SCAN", "program": "dft", "energy_above_hull_meV_per_atom": 0, "magnetic_order": "none"}, "notes_on_the_results": {"notes": ["The cheapest pair that stays exchanged is Se–Zn (2.46 Å), whose exchange takes 5.65 eV.", "The exchanged Zn ends 1.3 Å and the exchanged Se ends 1.3 Å from the site that it was given, so the energy is that of what the swap turns into, and not of a plain pair of antisites. The distances that shorten by 0.4 Å or more, to under 3.6 Å, are 1 Se–Zn from 4.02 to 2.68 Å, 1 Se–Zn from 4.00 to 2.97 Å, 1 Se–Zn from 4.00 to 3.24 Å, 1 Zn–Zn from 4.00 to 3.37 Å, 1 Se–Se from 4.00 to 3.41 Å, 1 Se–Zn from 4.02 to 3.47 Å and 4 more, which may include new bonds. In all, 2 Se and 1 Zn move by 0.7 to 1.3 Å.", "The crystal's gap in r²SCAN is 1.92 eV, and the swap leaves 2.0 electrons in it, about 0.7 eV above the valence band. Further filled levels lie up to about 0.2 eV above the valence band.", "A learned potential (PET-OMat) gave DFT its first guesses. It also pushed the atoms around this pair to look for other minima, and the lowest that it reached in that way led DFT to the form that counts. Also relaxed: Se–Zn (4.69 Å) from a pushed guess, 0.68 eV higher; Se–Zn (2.46 Å) from its first guess, 0.96 eV higher. Se–Zn (2.45 Å) and Se–Zn (4.11 Å) don't count, since on relaxing one of the two atoms goes back to its own site. A further pair was relaxed only with that potential, which puts another Se–Zn (4.69 Å) higher, though it can misrank them."]}, "run_times": {"this_property": ["The learned potential PET-OMat, relaxations of a supercell with an antisite pair, 3 runs (72 atoms): from 54 s to 72 s (both of those: 2 defect positions) on 16 vCPUs, summing to 3.0 min.", "r²SCAN relaxation in a fixed cell, 6 runs (72 atoms, 2×2×2 k-mesh): from 79 s (5 steps) to 3.0 min (12 steps) on 16 vCPUs, summing to 13 min.", "r²SCAN relaxation in a fixed cell, 2 runs (72 atoms, 2×2×2 k-mesh): 3.1 min (7 steps) and 4.9 min (spin-polarised, 3 steps) on 4 vCPUs (Intel Xeon).", "r²SCAN single point, 7 runs (72 atoms): from 50 s to 1.9 min (both of those: 2×2×2 k-mesh, spin-polarised) on 16 vCPUs (AMD EPYC), summing to 9.3 min.", "r²SCAN single point, 7 runs: from 5 s (4 atoms, 324 k-points) to 7.1 min (72 atoms, 2×2×2 k-mesh, spin-polarised) on 4 vCPUs, summing to 30 min.", "Together these used 9.4 vCPU-hours.", "Its runs, timed or not, include those on the perfect crystal."]}}